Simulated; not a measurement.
{"formula": "AgGa5", "space_group": "P4/mmm", "property": "optical response and colour of a metal", "method": {"name": "r²SCAN", "program": "dft", "known_error": "In our tests on 21 metals, its reflectance near 633 nm missed the measured one by 4 percentage points in the median, but by 19 to 28 in copper, TiN and AuAl₂, and in an earlier test by 38 in VN."}, "notes": ["The spectrum is that of independent particles, without local fields or spin–orbit coupling. The free electrons' damping isn't calculated, but taken as 0.1 eV. The transitions between bands are smeared by 0.1 eV, and their lifetimes, which would smooth peaks and dips, are left out.", "A reflectance is a flat surface's at normal incidence, and the colour is that of its mirror reflection in daylight. They and ε are means over polarisations. The film is free-standing and has that mean ε, and the sunlight is AM1.5G. The sphere is far smaller than the wavelength, and a value for a range is a mean over photon energy.", "The lowest plasmon is taken as the first energy at which ε₁ rises through zero with an ε₂ under 2, or under 5 if that zero is sharp. The strongest peak of energy loss can lie far higher. Over 8 eV ε₁ often grazes zero, so the plasmon can be many eV wide, and another zero could have counted. Its energy hasn't been tested against measurement."], "values": {"unscreened_plasma_energy_of_free_electrons_eV": 10.37, "least_unscreened_plasma_energy_over_polarisations_eV": 8.36, "polarisation_of_plasmon_and_onset": "across c", "lowest_plasmon_eV": 13.61, "interband_onset_eV": null, "reflectance_percent": {"450 nm": 91, "550 nm": 90, "633 nm": 89, "650 nm": 89}, "permittivity_at_633_nm": {"ε1": -49, "ε2": 25}, "interband_ε2": {"0.5 eV": 126, "0.75 eV": 85, "1 eV": 75, "1.25 eV": 52, "1.5 eV": 38, "2 eV": 22, "3 eV": 5.8, "5 eV": 1.6}, "plasmonic_quality_−ε1/ε2_at_633_nm": 2.0, "colour_CIELAB": {"L*": 96, "a*": 0, "b*": -1, "C*": 1}, "sunlight_absorbed_by_an_opaque_piece_percent": 10, "daylight_through_a_10_nm_film_percent": 9, "width_of_hyperbolic_range_eV": 0.0, "absorption_of_a_small_sphere_in_water_um2_per_um3": {"400 to 700 nm": 2.7, "700 to 1350 nm": 0.85}, "mean_interband_ε2_from_800_to_2500_nm": 72}, "structure": {"cell": {"a": 2.965, "c": 11.931}, "sites": [["Ag", "1a", 0, 0, 0], ["Ga", "1d", 0.5, 0.5, 0.5], ["Ga", "2g", 0, 0, 0.332], ["Ga", "2h", 0.5, 0.5, 0.166]], "relaxed_in": "r²SCAN", "starting_structure": "a calculated one from the Alexandria database"}, "ground_state": {"method": "r²SCAN", "program": "dft", "energy_above_hull_meV_per_atom": 125, "magnetic_order": "none"}, "notes_on_the_results": {"notes": ["The free electrons' plasma energy is 10.37 eV (11.2 across c and 8.4 along c). The plasmon is given for light polarised across c, where the crystal conducts best. With the transitions between bands, the lowest plasmon lies at 13.61 eV, where that polarisation's ε₁ rises through zero and ε₂, with the free electrons' part, is 0.32.", "For light polarised across c, the ε₂ of the transitions between bands is already over 1 at 0.3 eV, the lowest energy that is looked at, so no onset is given. A clear window, in which it stays under 1 just above the plasmon, is looked for only where the plasmon lies under 5 eV.", "At 633 nm, by axis, ε is −52 + 15i across c and −44 + 45i along c. Depending on the polarisation, it reflects 93% across c and 82% along c, a contrast of 10 points by the unrounded values.", "The absorption of a small sphere of it in water has no strong, clear peak between 0.5 and 5 eV, but rises to 54 μm² per μm³ by 5 eV. The sphere's plasmon needs ε₁ near −3.5 and a small ε₂."]}, "run_times": {"this_property": ["r²SCAN single point with independent-particle optics (6 atoms, 576 k-points, 288-point k-mesh for the optics, 77 bands, k·p interpolation between the k-points): 76 s on 4 vCPUs (AMD EPYC)."]}}